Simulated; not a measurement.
{"formula": "AgAuIn2O4", "space_group": "P-6m2", "property": "point defect", "of": {"defect": "Ba on Au's site"}, "method": {"name": "HSE06 supercell at one k-point, with the atoms held where r²SCAN left them after a search in PBEsol, and corrected for its size", "program": "VASP 6.6.1, with our DFT code for the band gap and the permittivities, and pydefect 0.10.1 for the correction", "known_error": "Twenty donors' levels were 0.13 eV from measured ones on average, but the eight deeper than 0.1 eV were 0.3 off and the worst 1.2; those tests had no host whose gap r²SCAN closes."}, "notes": ["A shallow level's depth isn't the hybrid's own, since the model takes its mass and permittivity from the study in r²SCAN.", "The remaining notes are on the crystal's structure and ground state.", "r²SCAN puts Cu's and Ag's filled d levels too high, so such a compound's gap is typically 0.8 to 1.5 eV too narrow, and can close."], "caution": "Some of these results are doubtful; see the notes after them.", "structure": {"cell": {"a": 3.301, "c": 12.506}, "sites": [["Ag", "1a", 0, 0, 0], ["Au", "1d", "1/3", "2/3", 0.5], ["In", "2i", "2/3", "1/3", 0.2519], ["O", "2g", 0, 0, 0.1667], ["O", "2h", "1/3", "2/3", 0.336]], "relaxed_in": "r²SCAN", "starting_structure": "a calculated one from the Open Quantum Materials Database"}, "values": {"host_band_gap_eV": 0.73, "stable_charges": [1, 0], "transition_levels": [{"charges": "+1/0", "above_valence_band_eV": 0.66, "below_conduction_band_eV": 0.07, "kind": "shallow donor"}]}, "ground_state": {"method": "r²SCAN", "program": "our DFT code", "energy_above_hull_meV_per_atom": 19, "magnetic_order": "none"}, "notes_on_the_results": {"notes": ["Charges from +1 to −1 were calculated, in a supercell of 72 atoms whose images lie 9.9 Å apart. There, at one mean-value k-point, away from Γ, VASP relaxed seven defect structures with PBEsol, and then, with r²SCAN, the best at each charge that the defect held. A relaxation stops, often at its first step in the second functional, once it is predicted to gain under 4 meV more in the first or 8 meV in the second, and that gain is counted. One that runs out of steps may have up to 50 meV left. The size correction (after Kumagai and Oba) uses a static permittivity of 7.4 to 8.8 by axis, from our DFT code's perturbation theory with r²SCAN. That functional gives this crystal next to no gap, so the permittivity is a rough one, from a coarse k-mesh that avoids the points of high symmetry, and with the response to a field in HSE06.", "VASP then ran HSE06 on two of the defect's structures and on the perfect cell, with the atoms held. Those are the states that were stable in r²SCAN or might become so, and the hybrid hasn't tested any other charge. The valence-band top is the perfect cell's highest level, moved by r²SCAN's step from its k-point to the true top, and the gap of 0.7 eV is HSE06's by our DFT code. Spin–orbit coupling is left out, and may narrow that gap by up to a few tenths of an eV.", "As the Fermi level rises through the gap, the defect's charge goes from +1 to 0. (+1/0) is shallow: no deeper state of its electron was found, and a hydrogen-like model with a calculated band mass of 0.36 free-electron masses binds it by roughly 0.071 eV. No negative state was found to be stable in the gap.", "Counting from the valence-band top, the study from r²SCAN's energies, in the same gap, has (+1/0) shallow, about 0.071 eV from the conduction-band bottom by a hydrogen-like model.", "At a charge of +1, it has 2 O at 2.41 Å, where Au had 2 O at 2.05 Å.", "In HSE06 some of the charge is in a band at a charge of 0, so that state is left out.", "At a charge of −1 the extra electrons spread widely from each of the search's usual starting structures that settled in PBEsol, whose conduction band lies too low. So two distorted starting structures were relaxed again at a k-point where that band lies 1.01 eV higher. None gave a settled structure with those electrons localised in the gap. A DX centre isn't ruled out.", "These further numbers aren't settled. A state at a charge of 0 isn't counted, since some of the charge is in a band. If it is counted, then by HSE06's own states, at +1 and 0, (+1/0) lies 0.50 eV inside the conduction band. The energy of so spread an electron depends on the cell. At its one k-point, the perfect crystal's lowest empty level lies 0.67 eV above the conduction-band bottom, and the electron gains up to 0.12 eV by exchange with itself.", "With so narrow a gap in r²SCAN the bands are far from parabolic, so the band mass is rough, and so is a shallow level's depth. Only the nearest neighbours are listed, so longer bonds may be left out.", "In r²SCAN the crystal's bands meet or nearly do, so its step to the valence-band top is rough.", "The remaining notes are on the crystal's structure and ground state.", "Spin–orbit coupling takes the ground state's density of states at the Fermi level from 0.02 to 0.11 per eV per atom."]}, "run_times": {"this_property": ["Our DFT code, r²SCAN single point (8 atoms, 98 k-points): 6 s on 4 vCPUs (AMD EPYC).", "Our DFT code, HSE06 single point with band energies (8 atoms, 192 k-points, bands at 4 k-points): 58 s on 16 vCPUs (AMD EPYC).", "Our DFT code, HSE06 single point (8 atoms, 192 k-points): 23 s on 16 vCPUs (AMD EPYC).", "Our DFT code, r²SCAN single point with band energies (8 atoms, 243 k-points, bands at 4 k-points): 11 s on 4 vCPUs (AMD EPYC).", "Our DFT code, r²SCAN DFPT permittivity and Born charges with their ground state (8 atoms, 98 k-points): 4.7 min on 4 vCPUs (AMD EPYC).", "Our DFT code, HSE06 DFPT permittivity and Born charges with their ground state (8 atoms, 98 k-points): 16 min on 16 vCPUs (AMD EPYC).", "Our DFT code, r²SCAN DFPT Γ-point phonons with their ground state (8 atoms, 98 k-points): 22 min on 4 vCPUs (AMD EPYC).", "pydefect, finite-size charge corrections, 7 runs: 2 to 3 s each on 4 vCPUs, summing to 20 s.", "Its runs, timed or not, include those on the perfect crystal, and the semilocal search for the defect's structures."]}}